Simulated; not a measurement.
{"formula": "Pb3(PO4)2", "space_group": "C2/c", "property": "relaxed structure and formation energy", "method": {"name": "r²SCAN+rVV10", "program": "dft", "known_error": "On layered crystals in our tests, it missed measured formation enthalpies by 0.08 eV per atom and volumes by 1.9% on average. Its competing phases and elements may have used any of our builds. Put on one zero, their energies agreed within 0.13 meV per atom in nine of ten, but about one magnetic run in fifty ended in another state."}, "notes": ["A learned potential took the relaxation's first steps, and DFT finished it. No distortion of lower symmetry was looked for, except any that an order of spins or orbitals brings, so the crystal may be unstable against one.", "The values with spin–orbit coupling rest on a further run, with no atom moved. All the others leave it out. In our tests on four compounds of Pb, formation energies lay 0.12 eV per atom below measured enthalpies on average without the coupling, and 0.03 below with it.", "The hull is built from a list of measured and predicted phases of these elements, in the same method. Most of those were relaxed by a learned potential and then loosely by DFT, which in a few left the potential's cell as it was.", "Without spin–orbit coupling, which lowers free atoms of Tl, Pb, Bi and Po, the cohesive energy is too high.", "A label such as Pb1 counts that element's sites, in the structure's order.", "The formation energy is relative to fcc Pb, black P (measured enthalpies usually start from red P or else from white P, which lies higher) and O₂ molecules.", "The gap in r²SCAN+rVV10 is typically 20 to 30% too narrow, by our tests.", "With spin–orbit coupling a gap in r²SCAN+rVV10 is usually too narrow, so it needn't be nearer the real one than the gap without."], "values": {"formation_energy_eV_per_atom": -2.11, "energy_above_hull_meV_per_atom": 0, "cohesive_energy_eV_per_atom": 5.13, "band_gap_eV": 4.04, "gap_is_direct": false, "least_direct_gap_eV": 4.2, "density_g_per_cm3": 7.56, "volume_Å3_per_atom": 13.71, "magnetic_order": "none", "formation_energy_with_spin_orbit_eV_per_atom": -2.029, "band_gap_with_spin_orbit_eV": 3.61, "least_direct_gap_with_spin_orbit_eV": 3.77, "dimensions_of_bonding": 2, "is_polar": false, "nearest_neighbours_Å": {"P–O": 1.54, "Pb–O": 2.37}, "neighbours": {"Pb1": "10 O (6 at 2.54 to 2.66 and 4 at 2.98 to 3.07 Å) [2 more O at 3.57 Å]", "Pb2": "7 O at 2.37 to 2.89 Å [1 more O at 3.07 Å]", "P": "4 O (2 at 1.54, 1 at 1.55 and 1 at 1.56 Å)", "O1": "1 P at 1.54 Å and 3 Pb (1 at 2.37, 1 at 2.98 and 1 at 3.07 Å)", "O2, O3 and O4": "1 P at 1.54 to 1.56 Å and 3 Pb at 2.42 to 2.89 Å"}, "shortest_distances_of_other_pairs_Å": {"Pb–P": 3.2, "Pb–Pb": 3.66}, "lowest_mixture_of_other_formulas": [{"formula": "Pb10O(PO4)6", "space_group": "P3", "share_of_atoms": 0.788, "formation_energy_eV_per_atom": -2.064, "structure_is_from": "the Materials Project"}, {"formula": "Pb2P2O7", "space_group": "P-1", "share_of_atoms": 0.211, "formation_energy_eV_per_atom": -2.182, "structure_is_from": "the Materials Project"}], "energy_above_that_mixture_meV_per_atom": -21}, "measured": ["Measured at 298 K: a = 13.799 Å, b = 5.691 Å, c = 9.420 Å and β = 102.36° (Angel et al., Acta Crystallographica B, 2004; COD 2102242). The relaxed volume is 1.3% smaller. In the measured cell, the relaxed fractional coordinates put every atom within 0.09 Å of its measured place.", "Measured: density 7.45 g/cm³.", "Measured: density 7.43 g/cm³ (low-temperature monoclinic, single crystal, X-ray density).", "Measured: formation enthalpy -620.3 kcal/mol (single crystal, 298 K).", "Measured: formation enthalpy -620.3 kcal/mol, or -2.069 eV/atom (single crystal, 298 K).", "Measured: volume 13.72 Å³/atom (diffraction).", "Measured: volume 13.90 Å³/atom (298 K, diffraction).", "Measured: volume 13.93 Å³/atom (diffraction)."], "structure": {"cell": {"a": 13.748, "b": 5.689, "c": 9.337, "beta": 102.5}, "sites": [["Pb", "4e", 0, 0.2124, 0.25], ["Pb", "8f", 0.1839, 0.3089, 0.6498], ["P", "8f", 0.103, 0.2486, 0.9473], ["O", "8f", 0.011, 0.2288, 0.5814], ["O", "8f", 0.1351, 0.4699, 0.8713], ["O", "8f", 0.1447, 0.2767, 0.1148], ["O", "8f", 0.1465, 0.0289, 0.8876]], "relaxed_in": "r²SCAN+rVV10", "before_relaxation": {"source": "a measured one from the Crystallography Open Database", "space_group": "C2/c", "cell": {"a": 13.799, "b": 5.691, "c": 9.42, "beta": 102.36}, "sites": [["Pb", "4e", 0, 0.2185, 0.25], ["Pb", "8f", 0.1824, 0.309, 0.6508], ["P", "8f", 0.1, 0.2518, 0.9462], ["O", "8f", 0.0103, 0.2314, 0.5824], ["O", "8f", 0.129, 0.4696, 0.8665], ["O", "8f", 0.1418, 0.2787, 0.1135], ["O", "8f", 0.1442, 0.0268, 0.8901]]}}, "notes_on_the_results": {"notes": ["Through its 10 O, Pb1 shares edges with 10 Pb and 4 P, and corners with 2 P. Through its 7 O, Pb2 shares edges with 6 Pb and 2 P, and corners with 2 Pb and 3 P. Through its 4 O, P shares edges with 4 Pb, and corners with 4 Pb.", "The strongest bonds, judged by their lengths, form layers, and the shortest contact between those is Pb–O at 2.73 Å. The longer bonds between the layers would make it count as three-dimensional if all were about 0.1 Å shorter, so calling it layered says little about how firmly the layers hold.", "Another structure of this formula, one from the Materials Project in space group R-3m, lies 5 meV per atom above the crystal, which counts as a tie, and its volume is about 3% smaller.", "No moments survive from a start with parallel spins.", "The band gap is indirect, from the zone-boundary point k = (0.5, 0.5, −0.5) to a point near k = (0.33, 0, 0.17). The least direct gap lies at a point near k = (0, 0.41, 0.28). Here k is in the reciprocal axes of the conventional cell."]}, "run_times": {"relaxation_and_ground_state": ["r²SCAN+rVV10 single point (26 atoms, 30 k-points, spin-polarised): 11 s on 16 vCPUs (AMD EPYC).", "r²SCAN+rVV10 single point (26 atoms, 24 k-points): 19 s on 4 vCPUs (AMD EPYC).", "r²SCAN+rVV10 relaxation, 2 runs (26 atoms): 11 s (120 k-points, 2 steps) and 14 s (30 k-points, 11 steps) on 16 vCPUs (AMD EPYC).", "r²SCAN+rVV10 single point with band energies, 3 runs (26 atoms, 30 k-points): from 9 s (bands at 15 k-points) to 16 s (bands at 80 k-points) on 16 vCPUs (AMD EPYC), summing to 40 s.", "r²SCAN+rVV10+SOC single point with band energies, 2 runs (26 atoms, 24 k-points): 22 s (bands at 14 k-points) and 31 s (with a search for the band edges over many further k-points) on 16 vCPUs (AMD EPYC).", "Together these used 36 vCPU-minutes."]}}